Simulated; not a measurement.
{"material": "amorphous SiO₂/largely crystalline HfO₂ with an oxide layer of 50% Gd and 50% Sm", "family": "dipole layers between amorphous silica and largely crystalline hafnia", "design": {"dopant": "Sm", "codopant": "Gd", "share": 50}, "added_cations_1e14_per_cm2": {"Gd": 3.63, "Sm": 3.63}, "method": "Learned potentials made this structure. NEP89 quenched the two films, and PET-MAD relaxed them, and then, with every mass set to 25 u, melted the middle of the stack at 5000 K, held it at 3200 K for 4.5 ps, cooled it to 1400 K in 9 ps and then to 100 K, and relaxed it. r²SCAN in VASP at 420 eV (PAW, Γ point, dipole correction) then relaxed it for up to 12 steps, towards 0.12 eV/Å. Atoms tagged 0 stayed where the potentials put them, and those tagged 2 moved as one body. A threshold shift is the vacuum step of a blank, which is the same stack with a layer of HfO₂, less this stack's. The learned potential is poor for open 4f shells, so it melted Y in place of Gd, and only the DFT relaxation tells the two apart. There Gd is trivalent, with its 4f electrons held in the core, so their levels are left out of the gap. The learned potential is poor for open 4f shells, so it melted Y in place of Sm, and only the DFT relaxation tells the two apart. There Sm is trivalent, with its 4f electrons held in the core, so their levels are left out of the gap. Our DFT code has no PAW file of Eu, Gd or Yb with 4f in the core, so VASP calculated these cells. The undoped ones are our DFT code's.", "check_against_measurements": "This method missed its check: for six elements, differences between mean shifts were 0.32 V off, where 0.25 was allowed and predicting no change gives 0.44. That supports a large change's direction, and not its size. The other quantities are unchecked. Measured with Gd alone, in other stacks: about −0.35 V from a cap of unknown dose, though +0.11 V without the gate's silicon overlayer (Caraveo-Frescas et al., Applied Physics Letters, 2012). No measured shift was compared for Sm.", "limits": "There is no silicon channel, gate metal or fixed charge, and the layer was put at the interface by hand. The potentials have no explicit long-range electrostatics. PET-MAD's energies favour large dipoles more than r²SCAN's do, so it probably exaggerates differences between layers. The slab's free faces can set its gap. The melt's height is fixed by an assumed volume for each oxide, which the added thickness mostly repeats.", "note": "This is one small glass. Its step scatters from glass to glass by 0.6 to 1.2 V, depending on the layer, so only the mean of many is a prediction. A state's shares are of its weight inside VASP's PAW spheres, and another division would give other shares.", "caution": "Some of these results are doubtful; see the notes after them.", "zero_of_the_shifts": "The blank only adds HfO₂ to HfO₂, which should shift nothing, yet its vacuum step lies 0.26 ± 0.05 V from that of the stack with no layer, for an unknown cause. So the zero of these shifts is unsure by about that much, and those from the blank were mostly more negative than the measured ones.", "threshold_shift_of_all_cells_V": {"mean": -0.564, "standard_error": 0.083, "cells": 127, "mean_from_the_stack_with_no_layer": -0.296}, "r2SCAN": {"vacuum_step_hafnia_less_silica_eV": 0.589, "slab_gap_eV": 3.581, "highest_filled_state_shares": {"Si": 0.0, "O": 0.93, "Hf": 0.07, "Gd": 0.0, "Sm": 0.0}, "lowest_empty_state_shares": {"Si": 0.33, "O": 0.46, "Hf": 0.06, "Gd": 0.12, "Sm": 0.03}, "threshold_shift_V": -1.837, "largest_force_left_eV_per_angstrom": 0.086, "dopants": {"Gd": {"effective_coordination_number": 5.34, "oxygen_bond_angstrom": 2.295, "share_of_its_oxygens_on_Si": 0.48, "share_of_its_oxygens_on_Hf": 0.52}, "Sm": {"effective_coordination_number": 5.74, "oxygen_bond_angstrom": 2.337, "share_of_its_oxygens_on_Si": 0.21, "share_of_its_oxygens_on_Hf": 0.68}}, "Si_O_Si_bridges": 43, "oxygens_on_one_Si": 10, "O_O_bonds": 0}, "structure_from_the_learned_potentials": {"cell_angstrom": [10.5, 10.5, 29.0], "elements": "Si O O O O O O Si O Si O O Si O Si Si O O O O O O O Si O Si Si Si O Si O O Si O Si O O O Si Si O O O O O O Si Si O O O O O O Si Si O O O O O Si Si O O O O Si O Si O Si Hf O O Hf O O Hf Hf Hf O O Hf O O Hf O O O O O O Hf Hf O O Hf O O O O O O O O Hf O O Hf O O Hf Hf O O Hf O O O O O O Hf O Hf O O O Hf O O O Hf Hf Hf Hf O O O O O Hf Hf O O O Gd O O Sm Gd Sm Gd O O O Sm Sm O O O O Gd", "tags": "11101010101011101001100101010110001111101001011000011100110100110100000121111222111222112121221211121112111222122122121122212111121221212121222211111111111111111111", "positions_angstrom": [[7.17, 4.337, 11.941], [3.067, 10.05, 11.09], [9.679, 5.459, 18.381], [4.388, 4.452, 6.091], [3.082, 6.878, 15.708], [7.135, 4.186, 6.024], [0.694, 0.302, 10.352], [8.097, 5.47, 6.4], [3.072, 5.138, 11.965], [2.338, 1.19, 5.836], [6.382, 1.438, 9.823], [5.652, 2.505, 7.469], [5.754, 7.579, 9.694], [7.119, 6.711, 9.763], [8.459, 3.89, 14.579], [0.326, 8.301, 8.461], [8.664, 8.848, 11.935], [5.387, 7.601, 8.069], [7.51, 8.94, 7.002], [6.798, 2.783, 12.166], [2.14, 1.974, 11.783], [2.685, 3.723, 7.804], [7.8, 0.941, 7.593], [0.686, 1.856, 10.879], [9.202, 10.196, 5.447], [6.271, 1.488, 11.424], [0.176, 9.542, 5.778], [4.352, 6.407, 14.832], [9.549, 5.746, 5.699], [3.364, 1.149, 11.04], [10.052, 6.472, 11.815], [5.148, 8.707, 5.807], [6.307, 1.23, 8.24], [0.181, 9.492, 7.392], [1.623, 9.504, 10.605], [5.813, 5.221, 12.076], [9.709, 8.172, 9.631], [4.53, 6.914, 10.544], [7.349, 5.253, 9.115], [5.132, 10.328, 6.063], [8.205, 4.629, 13.149], [1.743, 5.409, 5.863], [5.978, 4.854, 8.305], [0.577, 7.638, 14.782], [0.517, 6.892, 7.67], [3.437, 1.737, 9.533], [4.407, 6.042, 11.921], [0.481, 6.482, 6.096], [0.49, 7.967, 5.311], [2.345, 2.781, 5.378], [3.814, 0.568, 5.518], [6.217, 8.869, 10.624], [1.723, 8.612, 9.274], [9.957, 2.081, 11.816], [2.765, 4.144, 6.233], [6.256, 7.944, 6.738], [7.73, 4.363, 10.412], [4.133, 6.971, 13.275], [8.501, 5.274, 7.975], [4.702, 1.427, 11.871], [6.557, 0.323, 5.401], [7.849, 10.387, 6.331], [7.018, 9.145, 12.042], [0.816, 8.64, 11.742], [1.267, 0.123, 5.206], [0.996, 2.688, 9.517], [5.297, 0.058, 7.689], [2.272, 2.344, 8.549], [1.971, 1.234, 7.419], [5.749, 4.013, 6.915], [7.004, 6.656, 6.12], [9.834, 7.92, 11.247], [9.959, 2.238, 23.359], [9.472, 2.153, 17.201], [6.958, 2.62, 17.862], [0.716, 5.876, 19.711], [7.034, 0.559, 20.152], [3.561, 3.986, 23.785], [2.119, 7.485, 22.264], [4.71, 5.735, 23.352], [3.03, 4.12, 18.448], [10.023, 10.26, 18.607], [4.655, 7.714, 19.336], [9.957, 5.737, 23.367], [5.959, 5.736, 21.767], [6.001, 0.484, 23.733], [0.464, 1.566, 18.816], [1.918, 4.225, 20.118], [8.809, 7.488, 23.794], [4.345, 9.087, 16.829], [8.813, 0.494, 23.793], [1.716, 0.439, 20.003], [8.81, 3.986, 23.789], [4.708, 9.232, 23.357], [0.807, 9.12, 19.628], [0.709, 9.23, 21.782], [0.489, 0.432, 14.574], [8.576, 3.762, 18.548], [7.076, 8.86, 17.958], [0.752, 3.988, 23.732], [5.745, 6.751, 15.572], [4.37, 5.64, 17.929], [7.256, 3.895, 20.113], [3.237, 9.234, 21.97], [1.969, 7.418, 20.156], [9.039, 4.818, 15.729], [3.348, 7.56, 17.65], [8.488, 2.238, 21.97], [0.753, 0.487, 23.732], [7.374, 7.487, 22.26], [1.487, 3.032, 17.614], [3.561, 7.485, 23.784], [9.96, 9.236, 23.369], [5.641, 5.867, 19.656], [8.487, 9.239, 21.983], [3.233, 5.735, 21.968], [7.708, 1.561, 16.167], [0.716, 2.236, 21.776], [4.658, 3.983, 19.853], [4.777, 0.53, 18.989], [0.707, 5.74, 21.78], [3.24, 2.234, 21.975], [6.002, 3.992, 23.732], [5.808, 2.24, 19.597], [3.562, 0.483, 23.788], [5.949, 9.394, 19.54], [7.082, 7.435, 20.15], [1.831, 5.802, 17.959], [9.893, 7.592, 19.733], [7.375, 0.488, 22.265], [1.413, 0.63, 17.01], [8.486, 5.738, 21.979], [6.001, 7.482, 23.728], [8.367, 7.264, 18.448], [7.372, 3.988, 22.26], [0.853, 2.064, 15.755], [4.708, 2.235, 23.364], [9.867, 2.966, 19.682], [5.962, 2.242, 21.782], [5.937, 0.653, 16.021], [0.751, 7.487, 23.742], [5.962, 9.231, 21.775], [2.123, 3.985, 22.259], [2.124, 0.484, 22.261], [8.424, 10.343, 15.358], [4.373, 2.9, 17.493], [4.371, 4.758, 14.765], [5.766, 4.483, 16.552], [7.036, 3.252, 15.159], [7.164, 0.311, 12.077], [0.315, 5.999, 16.209], [6.422, 8.962, 15.73], [3.863, 0.805, 16.874], [1.309, 6.556, 13.129], [9.279, 2.449, 14.562], [1.267, 4.693, 14.381], [6.469, 8.713, 13.445], [0.086, 9.376, 16.206], [2.934, 3.572, 13.609], [7.052, 5.614, 18.145], [1.593, 8.536, 17.794], [2.732, 2.091, 15.137], [9.308, 7.669, 16.785], [9.335, 0.588, 13.301]]}, "structure_after_r2SCAN": {"cell_angstrom": [10.5, 10.5, 29.0], "elements": "Si O O O O O O Si O Si O O Si O Si Si O O O O O O O Si O Si Si Si O Si O O Si O Si O O O Si Si O O O O O O Si Si O O O O O O Si Si O O O O O Si Si O O O O Si O Si O Si Hf O O Hf O O Hf Hf Hf O O Hf O O Hf O O O O O O Hf Hf O O Hf O O O O O O O O Hf O O Hf O O Hf Hf O O Hf O O O O O O Hf O Hf O O O Hf O O O Hf Hf Hf Hf O O O O O Hf Hf O O O Gd O O Sm Gd Sm Gd O O O Sm Sm O O O O Gd", "tags": "11101010101011101001100101010110001111101001011000011100110100110100000121111222111222112121221211121112111222122122121122212111121221212121222211111111111111111111", "positions_angstrom": [[7.162, 4.285, 11.904], [3.012, 9.976, 11.067], [9.635, 5.219, 18.224], [4.388, 4.452, 6.091], [3.007, 6.609, 15.615], [7.135, 4.186, 6.024], [0.676, 0.241, 10.171], [8.097, 5.47, 6.4], [3.094, 4.959, 11.728], [2.338, 1.19, 5.836], [6.339, 1.386, 9.824], [5.652, 2.505, 7.469], [5.723, 7.552, 9.675], [7.106, 6.703, 9.764], [8.431, 3.606, 14.478], [0.326, 8.301, 8.461], [8.547, 8.803, 11.834], [5.387, 7.601, 8.069], [7.51, 8.94, 7.002], [6.708, 2.754, 12.094], [1.993, 1.843, 11.681], [2.685, 3.723, 7.804], [7.8, 0.941, 7.593], [0.566, 1.782, 10.735], [9.202, 10.196, 5.447], [6.177, 1.436, 11.424], [0.176, 9.542, 5.778], [4.271, 6.19, 14.717], [9.549, 5.746, 5.699], [3.278, 1.074, 10.997], [9.964, 6.418, 11.627], [5.148, 8.707, 5.807], [6.307, 1.23, 8.24], [0.181, 9.492, 7.392], [1.561, 9.454, 10.582], [5.836, 5.209, 12.0], [9.646, 8.211, 9.555], [4.504, 6.866, 10.49], [7.355, 5.244, 9.122], [5.132, 10.328, 6.063], [8.192, 4.508, 13.131], [1.743, 5.409, 5.863], [5.978, 4.854, 8.305], [0.516, 7.403, 14.569], [0.517, 6.892, 7.67], [3.419, 1.708, 9.516], [4.375, 5.92, 11.816], [0.481, 6.482, 6.096], [0.49, 7.967, 5.311], [2.345, 2.781, 5.378], [3.814, 0.568, 5.518], [6.137, 8.89, 10.523], [1.718, 8.517, 9.287], [9.778, 1.955, 11.588], [2.765, 4.144, 6.233], [6.256, 7.944, 6.738], [7.751, 4.328, 10.384], [3.993, 6.79, 13.178], [8.501, 5.274, 7.975], [4.592, 1.406, 11.85], [6.557, 0.323, 5.401], [7.849, 10.387, 6.331], [6.895, 9.072, 11.974], [0.67, 8.663, 11.701], [1.267, 0.123, 5.206], [0.955, 2.685, 9.444], [5.297, 0.058, 7.689], [2.272, 2.344, 8.549], [1.971, 1.234, 7.419], [5.749, 4.013, 6.915], [7.004, 6.656, 6.12], [9.73, 7.893, 11.16], [9.938, 1.95, 23.128], [9.413, 1.834, 17.009], [6.903, 2.358, 17.646], [0.683, 5.58, 19.518], [7.014, 0.272, 19.934], [3.54, 3.699, 23.554], [2.097, 7.198, 22.033], [4.688, 5.447, 23.121], [3.009, 3.845, 18.243], [9.967, 10.012, 18.486], [4.636, 7.413, 19.21], [9.936, 5.449, 23.136], [5.938, 5.448, 21.536], [5.98, 0.197, 23.502], [0.416, 1.302, 18.652], [1.904, 3.934, 19.904], [8.788, 7.2, 23.563], [4.354, 8.73, 16.763], [8.791, 0.206, 23.562], [1.703, 0.163, 19.776], [8.789, 3.698, 23.558], [4.686, 8.945, 23.126], [0.773, 8.849, 19.436], [0.687, 8.943, 21.551], [0.499, 0.206, 14.381], [8.544, 3.508, 18.286], [7.076, 8.615, 17.836], [0.731, 3.701, 23.501], [5.698, 6.494, 15.399], [4.336, 5.369, 17.759], [7.24, 3.605, 19.881], [3.215, 8.946, 21.739], [1.951, 7.135, 19.918], [8.839, 4.445, 15.779], [3.294, 7.256, 17.588], [8.467, 1.95, 21.739], [0.731, 0.199, 23.501], [7.353, 7.2, 22.029], [1.412, 2.823, 17.389], [3.539, 7.197, 23.553], [9.938, 8.949, 23.138], [5.621, 5.572, 19.47], [8.466, 8.952, 21.752], [3.212, 5.448, 21.737], [7.615, 1.255, 16.018], [0.694, 1.948, 21.545], [4.644, 3.682, 19.626], [4.751, 0.277, 18.849], [0.686, 5.452, 21.549], [3.218, 1.946, 21.744], [5.98, 3.704, 23.501], [5.811, 1.96, 19.431], [3.54, 0.196, 23.557], [5.896, 9.124, 19.365], [7.061, 7.132, 19.945], [1.81, 5.533, 17.796], [9.89, 7.327, 19.506], [7.354, 0.2, 22.034], [1.313, 0.407, 16.873], [8.465, 5.451, 21.748], [5.979, 7.194, 23.497], [8.329, 6.986, 18.289], [7.351, 3.701, 22.029], [0.773, 1.833, 15.61], [4.686, 1.948, 23.133], [9.851, 2.773, 19.431], [5.94, 1.954, 21.551], [5.9, 0.328, 15.874], [0.73, 7.2, 23.511], [5.94, 8.944, 21.544], [2.102, 3.697, 22.028], [2.103, 0.196, 22.03], [8.387, 10.119, 15.121], [4.306, 2.659, 17.238], [4.342, 4.548, 14.588], [5.765, 4.209, 16.359], [7.009, 2.853, 14.896], [6.996, 0.231, 12.111], [0.269, 5.72, 16.044], [6.451, 8.636, 15.626], [3.758, 0.484, 16.729], [1.277, 6.356, 12.921], [9.392, 2.286, 14.358], [1.167, 4.495, 14.153], [6.342, 8.467, 13.297], [-0.017, 9.135, 16.035], [2.915, 3.321, 13.439], [7.018, 5.348, 17.96], [1.55, 8.278, 17.601], [2.635, 1.834, 14.977], [9.108, 7.377, 16.528], [9.343, 0.371, 13.126]]}, "notes_on_the_results": {"known_limit": "Where our DFT code holds a lanthanide's 4f shell in the core, it uses pslibrary's PAW files with an added f projector. That projector was set by agreement with VASP, so a repeat in VASP isn't wholly independent. "}, "run_times": ["melt and quench of 2 cells with the learned potential PET-MAD, 64 runs (164 atoms): 3,923 to 6,856 s each on 4 vCPUs (AMD EPYC).", "r²SCAN relaxation in VASP, 127 runs (164 atoms): 1,276 to 7,498 s each on 16 vCPUs (AMD EPYC, Intel Xeon).", "HSE06 single point in VASP, 4 runs (164 atoms): 1,474 to 2,266 s each on 16 vCPUs (AMD EPYC)."]}